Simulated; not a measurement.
{"formula": "YScAu4Zn2", "space_group": "R-3m", "property": "electric field gradients and quadrupole couplings", "method": {"name": "r²SCAN", "program": "dft", "known_error": "These runs use's own PAW data, which differ from the ground state's."}, "notes": ["The gradients are for atoms at rest. Vzz is the tensor's principal value of largest size. A coupling is the size of eQVzz/h, for the isotope's tabulated quadrupole moment Q (Stone, IAEA, INDC(NDS)-0833, 2021). A site's number counts its element's sites in the structure's order.", "Spin–orbit coupling is left out, which can move the gradients at and beside Au. In our tests it moved some heavy elements' by next to nothing, and Bi's in Bi₂Se₃ by over half."], "caution": "Some of these results are doubtful; see the notes after them.", "structure": {"cell": {"a": 4.555, "c": 24.897}, "sites": [["Y", "3a", 0, 0, 0], ["Sc", "3b", 0, 0, 0.5], ["Au", "6c", 0, 0, 0.1226], ["Au", "6c", 0, 0, 0.3891], ["Zn", "6c", 0, 0, 0.2434]], "relaxed_in": "r²SCAN", "starting_structure": "a calculated one from the Alexandria database"}, "values": {"sites": {"Y": {"Vzz_1e21_V_per_m2": -1.63, "asymmetry": 0.0}, "Sc": {"Vzz_1e21_V_per_m2": -0.42, "asymmetry": 0.0, "isotope": "45Sc", "quadrupole_coupling_size_MHz": 2.25, "highest_NQR_line_MHz": 0.483}, "Au1": {"Vzz_1e21_V_per_m2": 5.73, "asymmetry": 0.0, "Vzz_axis": "along c (along its bonds to Y and Zn)", "isotope": "197Au", "quadrupole_coupling_size_MHz": 75.8, "highest_NQR_line_MHz": 37.9}, "Au2": {"Vzz_1e21_V_per_m2": 16.3, "asymmetry": 0.0, "Vzz_axis": "along c (towards a neighbouring Sc)", "isotope": "197Au", "quadrupole_coupling_size_MHz": 216, "highest_NQR_line_MHz": 108}, "Zn": {"Vzz_1e21_V_per_m2": 3.71, "asymmetry": 0.0, "isotope": "67Zn", "quadrupole_coupling_size_MHz": 10.9, "highest_NQR_line_MHz": 3.28}}}, "ground_state": {"method": "r²SCAN", "program": "dft", "energy_above_hull_meV_per_atom": 58, "magnetic_order": "none"}, "notes_on_the_results": {"notes": ["By Löwdin's projections in the DFT code, Au1's d orbitals hold 9.68 electrons, and dxy + dx²−y² − (dxz + dyz)/2 − dz² is −0.01, with z along the axis of Vzz; Au2's d orbitals hold 9.66 electrons, and dxy + dx²−y² − (dxz + dyz)/2 − dz² is +0.02, with z along the axis of Vzz. These counts move charge from anions to cations, so they compare only between sites with like neighbours, and to about 0.03 electron. A positive imbalance makes Vzz more positive, but uneven p orbitals, which aren't counted, often outweigh it.", "The gradient at Au1 and Au2 is less sure than the known error says. Those of linear gold(I) were 11 to 38% too small, and those of square-planar gold(III) up to 1.9 mm/s off, most of all where the measured one is near zero.", "At Y, Sc and Zn, a coarser mesh of k-points may change the gradient by up to a quarter, or by 0.04 × 10²¹ V/m² where it is small."]}, "run_times": {"this_property": ["r²SCAN single point with electric field gradients (8 atoms, 2,916 k-points): 2.1 min on 4 vCPUs (Intel Xeon).", "r²SCAN single point with electric field gradients on a coarser k-mesh as a check (8 atoms, 1,372 k-points): 33 s on 4 vCPUs (Intel Xeon).", "r²SCAN single point (8 atoms, 722 k-points): 22 s on 4 vCPUs (AMD EPYC).", "Together these used 12 vCPU-minutes."]}}